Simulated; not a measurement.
{"formula": "LaSc3(BO3)4", "space_group": "C2/c", "property": "effective masses", "method": {"name": "r²SCAN without spin–orbit coupling or phonons, as the bare bands' conductivity masses, averaged over each edge's carriers at 300 K", "program": "The DFT code and BoltzTraP2 26.3.1"}, "notes": ["A carrier's mass is the harmonic mean over directions.", "The distance to the next band is the least at one k-point, among the states within 0.1 eV of the edge.", "A density-of-states mass gives the effective density of states at 300 K, and can lie under the conductivity mass where a band isn't parabolic.", "Values are capped at 50 mₑ. A heavier mass is only rough, and the interpolation's noise can make it far too light.", "Coordinates of k are in the reciprocal axes of the conventional cell.", "The remaining notes are on the crystal's structure and ground state.", "The gap in r²SCAN is typically 20 to 30% too narrow, by our tests."], "caution": "Some of these results are doubtful; see the notes after them.", "structure": {"cell": {"a": 7.732, "b": 9.886, "c": 12.071, "beta": 105.33}, "sites": [["La", "4e", 0, 0.0372, 0.25], ["Sc", "4e", 0, 0.575, 0.25], ["Sc", "8f", 0.0487, 0.2509, 0.5258], ["B", "8f", 0.2014, 0.3056, 0.2258], ["B", "8f", 0.246, 0.025, 0.0002], ["O", "8f", 0.0684, 0.24, 0.1468], ["O", "8f", 0.0994, 0.0922, 0.9334], ["O", "8f", 0.11, 0.4062, 0.9313], ["O", "8f", 0.1634, 0.2716, 0.7061], ["O", "8f", 0.2025, 0.4428, 0.2417], ["O", "8f", 0.245, 0.1145, 0.4934]], "relaxed_in": "r²SCAN", "starting_structure": "a measured one from the Crystallography Open Database"}, "values": {"electron_mass_mₑ": 39, "electron_masses_by_direction_mₑ": {"at 4° from [10−1]": 30, "at 22° from [101]": 42, "along b": "over 50"}, "electron_density_of_states_mass_mₑ": 30, "effective_density_of_conduction_states_at_300_K_per_cm3": 4.1e+21, "conduction_bottom_at": "near k = (0.1, 0.67, −0.24)", "distance_to_the_next_conduction_band_eV": 0.0, "hole_mass_mₑ": 2.7, "hole_masses_by_direction_mₑ": {"along b": 1.6, "at 2° from a": 3.2, "at 2° from the normal to the ab plane": 6.1}, "hole_density_of_states_mass_mₑ": 2.7, "effective_density_of_valence_states_at_300_K_per_cm3": 1.1e+20, "valence_top_at": "Γ", "distance_to_the_next_valence_band_eV": 0.0}, "ground_state": {"method": "r²SCAN", "program": "dft", "energy_above_hull_meV_per_atom": 0, "magnetic_order": "none"}, "notes_on_the_results": {"notes": ["Electrons, whose edge lies at a point near k = (0.1, 0.67, −0.24): 30.0 mₑ at 4° from [10−1], 41.9 at 22° from [101] and 51 along b, with a harmonic mean of 39.0. Their density-of-states mass, with all bands and valleys, is 29.8 mₑ. At the edge's own wavevector, the next band lies 0.02 eV higher. Among the states within 0.1 eV of the edge, that vertical distance falls to zero.", "HSE06 puts the conduction bottom near k = (0.67, 0, −0.33), so the electrons' masses may differ from these.", "The interpolation failed our checks on a uniform k-mesh of 147 points, so these masses are from one of 336, with any finer points near the band edges."], "on_the_method": {"known_error": "We have no test on bands as narrow as its electrons', whose masses depend strongly on the functional, and whose real carriers often hop as small polarons, while in our tests the holes' masses of nine semiconductors were 13% off HSE06's."}}, "run_times": {"this_property": ["r²SCAN single point with band energies, 11 runs (40 atoms, 24 k-points): from 17 s (bands at 44 k-points) to 2.5 min (bands at 320 k-points) on 16 vCPUs, summing to 11 min.", "r²SCAN single point with band energies, 2 runs (40 atoms, 24 k-points, bands at 1 k-point): 16 to 18 s each on 4 vCPUs (AMD EPYC).", "BoltzTraP2, band interpolation and Boltzmann transport, 2 runs (40 atoms, 28 bands): 10 s (285 irreducible k-points) and 15 s (852 irreducible k-points) on 4 vCPUs (AMD EPYC).", "Together these used 2.9 vCPU-hours."]}}